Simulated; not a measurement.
{"material": "amorphous SiO₂/largely crystalline HfO₂ with an oxide layer of 50% Ba and 50% Y, at 3.6×10¹⁴ cations/cm²", "family": "thinner and thicker dipole layers between amorphous silica and largely crystalline hafnia", "design": {"dopant": "Y", "codopant": "Ba", "share": 50, "cations": 4}, "added_cations_1e14_per_cm2": {"Ba": 1.81, "Y": 1.81}, "method": "Learned potentials made this structure. NEP89 quenched the two films, and PET-MAD relaxed them, and then, with every mass set to 25 u, melted the middle of the stack at 5000 K, held it at 3200 K for 4.5 ps, cooled it to 1400 K in 9 ps and then to 100 K, and relaxed it. r²SCAN at 500 eV (PAW, Γ point, dipole correction) then relaxed it for up to 12 steps, towards 0.12 eV/Å. Atoms tagged 0 stayed where the potentials put them, and those tagged 2 moved as one body. The undoped stacks' and crystalline oxides' values were calculated beforehand in the DFT code, with the same PAW files. A threshold shift is the vacuum step of a blank, which is the same stack with a layer of HfO₂, less this stack's. The blank's layer has as many cations as this one. What HSE06 adds to the blank is taken from a blank with eight. No cell was tested for whether bonds still join the silica to the hafnia.", "check_against_measurements": "At this dose the method failed its check. With La, Al and Y, mean shifts from the blank were 0.165 V off, where predicting no shift gives 0.166, though the three came out in the measured order. From the stack with no layer, which wasn't the check's zero, they were 0.05 V off. The measured values were interpolated or scaled from other doses, and the other elements and quantities are unchecked at this one. No measured shift was compared for Ba. Measured with Y alone, in other stacks: −0.14 V for 0.1 nm of its oxide, and −0.22 V for 0.7 nm (Zheng et al., IEEE Transactions on Electron Devices, 2022).", "limits": "There is no silicon channel, gate metal or fixed charge, and the layer was put at the interface by hand. The potentials have no explicit long-range electrostatics. PET-MAD's energies favour large dipoles more than r²SCAN's do, so it probably exaggerates differences between layers. The slab's free faces can set its gap. The melt's height is fixed by an assumed volume for each oxide, which the added thickness mostly repeats.", "note": "This is one small glass. Its step scatters from glass to glass by 0.6 to 1.2 V, depending on the layer, so only the mean of many is a prediction. A state's shares are as the DFT code divides it among the atoms, and another division would give other shares.", "zero_of_the_shifts": "The blank only adds HfO₂ to HfO₂, which should shift nothing, yet its vacuum step lies 0.21 ± 0.05 V from that of the stack with no layer, for an unknown cause. So the zero of these shifts is unsure by about that much, and those from the blank were mostly more negative than the measured ones.", "threshold_shift_of_all_cells_V": {"mean": -0.535, "standard_error": 0.074, "cells": 128, "mean_from_the_stack_with_no_layer": -0.322}, "r2SCAN": {"vacuum_step_hafnia_less_silica_eV": -0.931, "slab_gap_eV": 4.25, "highest_filled_state_shares": {"O": 0.93, "Si": 0.01, "Hf": 0.05, "Ba": 0.0, "Y": 0.0}, "lowest_empty_state_shares": {"O": 0.39, "Si": 0.0, "Hf": 0.61, "Ba": 0.0, "Y": 0.0}, "threshold_shift_V": -0.861, "largest_force_left_eV_per_angstrom": 0.094, "dopants": {"Ba": {"effective_coordination_number": 5.72, "oxygen_bond_angstrom": 2.695, "share_of_its_oxygens_on_Si": 0.58, "share_of_its_oxygens_on_Hf": 0.67}, "Y": {"effective_coordination_number": 5.91, "oxygen_bond_angstrom": 2.313, "share_of_its_oxygens_on_Si": 0.31, "share_of_its_oxygens_on_Hf": 0.69}}, "Si_O_Si_bridges": 44, "oxygens_on_one_Si": 8, "O_O_bonds": 0}, "structure_from_the_learned_potentials": {"cell_angstrom": [10.5, 10.5, 28.0], "elements": "O Si O O O O O O O O O O O Si Si Si O O Si Si O O O O Si Si O Si Si O Si O Si O O O O Si O Si Si O O O Si O O O O O Si O O O O O O O Si O Si O Si O O Si Si Si Si O O O O Hf O O O Hf O O O Hf O O Hf O O Hf Hf O O Hf O O O O Hf O O O O Hf Hf O Hf O Hf Hf O Hf O O O Hf O O Hf O O Hf O O O Hf Hf O Hf O O O O Hf Hf O O Hf O O O O O Hf O O O O O O Ba Ba Y Y O", "tags": "100110001110111100110010000011100110110001111101011010011110000111001100121121222111221122211111122121222221211212221121221121112212211221112221111111111", "positions_angstrom": [[5.916, 8.785, 13.152], [8.002, 7.991, 6.12], [7.133, 3.147, 7.491], [7.85, 6.65, 9.585], [2.014, 6.497, 11.148], [8.863, 3.274, 5.583], [6.727, 7.056, 5.733], [1.797, 2.548, 8.57], [0.664, 4.818, 9.796], [7.128, 7.089, 14.694], [4.541, 5.428, 12.832], [3.029, 1.208, 6.656], [4.216, 0.298, 13.624], [7.127, 0.593, 10.779], [10.217, 4.081, 10.936], [7.2, 8.611, 14.164], [7.755, 9.486, 5.458], [6.931, 1.698, 5.234], [4.764, 4.679, 11.436], [5.049, 10.019, 12.498], [6.109, 5.636, 7.866], [7.339, 0.576, 7.594], [0.169, 2.54, 10.686], [2.779, 5.827, 8.472], [5.842, 5.8, 6.279], [6.678, 1.872, 8.361], [9.803, 2.257, 8.039], [6.895, 0.259, 6.036], [5.008, 9.267, 9.582], [1.978, 5.833, 13.89], [1.234, 6.139, 12.539], [10.271, 7.116, 8.251], [10.006, 3.238, 6.72], [6.211, 0.628, 12.107], [5.779, 3.411, 11.729], [5.298, 10.439, 6.038], [5.668, 5.522, 10.417], [7.366, 3.781, 12.197], [10.113, 4.796, 7.166], [2.876, 5.554, 6.872], [8.895, 7.682, 8.909], [7.09, 1.958, 9.899], [8.601, 4.03, 11.075], [6.47, 9.963, 9.813], [10.237, 8.79, 13.424], [8.66, 0.361, 11.135], [8.03, 8.326, 7.705], [3.34, 4.366, 10.646], [1.516, 6.285, 6.287], [4.148, 6.176, 15.486], [9.978, 10.025, 10.741], [4.183, 9.732, 8.204], [7.677, 2.643, 13.283], [0.881, 2.665, 6.071], [4.234, 6.1, 6.148], [9.454, 8.655, 10.076], [0.357, 9.119, 14.904], [4.324, 9.53, 11.078], [2.222, 5.366, 9.95], [3.01, 3.944, 6.678], [10.464, 6.344, 6.827], [6.355, 4.455, 5.464], [4.367, 0.51, 7.241], [0.295, 4.777, 12.292], [0.379, 0.316, 9.618], [6.264, 6.414, 9.268], [2.219, 2.569, 6.99], [7.271, 3.165, 5.878], [0.418, 1.903, 9.209], [5.337, 7.737, 9.264], [9.401, 7.14, 5.821], [5.075, 1.674, 8.144], [7.627, 10.133, 18.466], [9.159, 10.076, 22.338], [5.957, 7.007, 17.095], [6.187, 1.733, 16.69], [5.659, 8.612, 20.945], [9.162, 6.062, 18.556], [2.159, 0.835, 20.758], [2.16, 3.361, 20.946], [7.41, 0.87, 22.714], [7.217, 8.56, 17.307], [0.856, 3.754, 15.346], [1.806, 6.993, 16.861], [7.408, 7.494, 21.234], [3.908, 6.12, 22.706], [9.129, 4.728, 16.955], [5.796, 5.634, 14.404], [2.16, 10.078, 22.339], [3.91, 8.928, 22.766], [9.157, 0.83, 20.755], [5.735, 0.814, 18.427], [7.586, 4.823, 18.895], [0.292, 4.778, 18.852], [2.373, 9.544, 17.319], [7.464, 7.346, 19.12], [7.288, 3.478, 17.322], [3.91, 0.87, 22.709], [2.16, 8.611, 20.947], [5.301, 9.515, 17.68], [5.66, 6.087, 20.753], [1.947, 5.944, 18.638], [3.909, 2.245, 21.239], [9.159, 3.356, 20.95], [5.659, 4.829, 22.335], [7.406, 3.68, 22.764], [3.908, 7.496, 21.236], [0.389, 3.381, 17.283], [7.408, 8.928, 22.761], [2.745, 4.686, 15.374], [3.872, 1.457, 18.944], [0.411, 3.677, 22.764], [2.363, 4.432, 17.396], [5.66, 10.079, 22.338], [9.161, 8.607, 20.946], [0.407, 6.118, 22.714], [9.13, 0.939, 18.654], [3.855, 6.875, 18.923], [9.163, 6.08, 20.754], [2.024, 0.698, 18.467], [2.154, 6.084, 20.756], [3.91, 3.679, 22.764], [0.423, 7.359, 19.029], [0.511, 8.544, 16.98], [0.409, 7.49, 21.24], [8.618, 8.842, 13.404], [5.802, 5.834, 18.704], [7.132, 9.524, 15.487], [0.41, 8.927, 22.766], [7.409, 6.121, 22.706], [7.339, 2.103, 19.093], [2.159, 4.828, 22.338], [7.408, 2.243, 21.24], [9.134, 7.642, 17.039], [3.87, 3.208, 14.708], [0.41, 2.242, 21.238], [5.659, 3.362, 20.944], [0.048, 10.083, 18.189], [7.238, 5.211, 12.926], [1.646, 1.744, 16.889], [5.662, 0.836, 20.757], [9.159, 4.827, 22.338], [0.407, 0.868, 22.71], [9.127, 2.205, 17.122], [0.241, 9.795, 12.197], [5.427, 4.153, 17.876], [0.137, 7.294, 12.915], [0.439, 2.024, 19.127], [9.284, 5.281, 14.522], [1.913, 1.266, 14.426], [3.92, 7.95, 16.898], [5.826, 2.097, 14.488], [6.664, 4.124, 15.417]]}, "structure_after_r2SCAN": {"cell_angstrom": [10.5, 10.5, 28.0], "elements": "O Si O O O O O O O O O O O Si Si Si O O Si Si O O O O Si Si O Si Si O Si O Si O O O O Si O Si Si O O O Si O O O O O Si O O O O O O O Si O Si O Si O O Si Si Si Si O O O O Hf O O O Hf O O O Hf O O Hf O O Hf Hf O O Hf O O O O Hf O O O O Hf Hf O Hf O Hf Hf O Hf O O O Hf O O Hf O O Hf O O O Hf Hf O Hf O O O O Hf Hf O O Hf O O O O O Hf O O O O O O Ba Ba Y Y O", "tags": "100110001110111100110010000011100110110001111101011010011110000111001100121121222111221122211111122121222221211212221121221121112212211221112221111111111", "positions_angstrom": [[5.818, 8.736, 12.972], [8.002, 7.991, 6.12], [7.133, 3.147, 7.491], [7.834, 6.669, 9.597], [1.968, 6.516, 11.016], [8.863, 3.274, 5.583], [6.727, 7.056, 5.733], [1.797, 2.548, 8.57], [0.623, 4.792, 9.682], [7.128, 7.149, 14.478], [4.434, 5.467, 12.715], [3.029, 1.208, 6.656], [4.101, 0.272, 13.495], [7.102, 0.6, 10.764], [10.143, 4.099, 10.817], [7.162, 8.655, 13.918], [7.755, 9.486, 5.458], [6.931, 1.698, 5.234], [4.675, 4.65, 11.368], [4.954, 10.001, 12.397], [6.109, 5.636, 7.866], [7.339, 0.576, 7.594], [0.129, 2.551, 10.659], [2.779, 5.827, 8.472], [5.842, 5.8, 6.279], [6.678, 1.872, 8.361], [9.803, 2.257, 8.039], [6.895, 0.259, 6.036], [5.002, 9.255, 9.554], [1.844, 5.944, 13.752], [1.141, 6.194, 12.38], [10.271, 7.116, 8.251], [10.006, 3.238, 6.72], [6.16, 0.608, 12.081], [5.665, 3.374, 11.707], [5.298, 10.439, 6.038], [5.614, 5.435, 10.333], [7.305, 3.797, 12.04], [10.113, 4.796, 7.166], [2.876, 5.554, 6.872], [8.895, 7.682, 8.909], [7.034, 1.977, 9.906], [8.528, 4.071, 10.894], [6.455, 9.96, 9.803], [10.142, 8.812, 13.221], [8.658, 0.411, 11.034], [8.03, 8.326, 7.705], [3.248, 4.307, 10.603], [1.516, 6.285, 6.287], [4.008, 6.1, 15.263], [9.969, 10.065, 10.654], [4.183, 9.732, 8.204], [7.676, 2.64, 13.068], [0.881, 2.665, 6.071], [4.234, 6.1, 6.148], [9.45, 8.68, 10.04], [0.214, 9.092, 14.703], [4.236, 9.554, 10.981], [2.171, 5.332, 9.895], [3.01, 3.944, 6.678], [10.464, 6.344, 6.827], [6.355, 4.455, 5.464], [4.367, 0.51, 7.241], [0.222, 4.821, 12.148], [0.407, 0.325, 9.555], [6.254, 6.4, 9.272], [2.219, 2.569, 6.99], [7.271, 3.165, 5.878], [0.419, 1.912, 9.193], [5.335, 7.722, 9.274], [9.401, 7.14, 5.821], [5.075, 1.674, 8.144], [7.447, 10.093, 18.136], [8.97, 10.05, 21.963], [5.811, 6.977, 16.706], [5.999, 1.714, 16.348], [5.47, 8.587, 20.57], [8.977, 6.012, 18.211], [1.97, 0.81, 20.383], [1.971, 3.335, 20.572], [7.22, 0.844, 22.339], [7.077, 8.53, 16.962], [0.707, 3.75, 15.022], [1.646, 6.932, 16.536], [7.219, 7.468, 20.86], [3.718, 6.094, 22.331], [8.935, 4.66, 16.635], [5.726, 5.718, 14.246], [1.97, 10.052, 21.965], [3.721, 8.902, 22.391], [8.968, 0.804, 20.38], [5.556, 0.769, 18.061], [7.392, 4.795, 18.558], [0.112, 4.753, 18.487], [2.21, 9.483, 17.06], [7.278, 7.32, 18.753], [7.118, 3.437, 17.005], [3.72, 0.844, 22.335], [1.97, 8.585, 20.572], [5.153, 9.482, 17.274], [5.471, 6.061, 20.378], [1.787, 5.885, 18.281], [3.72, 2.219, 20.864], [8.97, 3.33, 20.575], [5.47, 4.804, 21.96], [7.217, 3.654, 22.39], [3.718, 7.471, 20.862], [0.205, 3.328, 16.941], [7.219, 8.902, 22.387], [2.622, 4.626, 15.103], [3.694, 1.414, 18.566], [0.221, 3.651, 22.39], [2.213, 4.338, 17.099], [5.471, 10.053, 21.963], [8.972, 8.581, 20.572], [0.217, 6.092, 22.34], [8.95, 0.896, 18.292], [3.687, 6.847, 18.56], [8.973, 6.054, 20.379], [1.841, 0.672, 18.114], [1.964, 6.059, 20.381], [3.721, 3.654, 22.39], [0.253, 7.328, 18.676], [0.36, 8.488, 16.749], [0.22, 7.465, 20.865], [8.531, 8.906, 13.084], [5.615, 5.817, 18.329], [7.113, 9.61, 15.199], [0.221, 8.901, 22.391], [7.219, 6.095, 22.331], [7.158, 2.074, 18.724], [1.97, 4.803, 21.963], [7.219, 2.217, 20.865], [8.983, 7.572, 16.706], [3.66, 3.13, 14.374], [0.22, 2.216, 20.864], [5.47, 3.336, 20.569], [-0.121, 10.052, 17.9], [7.137, 5.241, 12.729], [1.443, 1.676, 16.518], [5.473, 0.81, 20.383], [8.97, 4.802, 21.964], [0.218, 0.842, 22.335], [8.954, 2.142, 16.75], [0.25, 9.866, 12.092], [5.242, 4.132, 17.525], [0.016, 7.344, 12.646], [0.25, 2.014, 18.756], [9.209, 5.39, 14.302], [1.7, 1.311, 14.032], [3.744, 7.936, 16.553], [5.664, 2.11, 14.163], [6.487, 4.119, 15.118]]}, "run_times": ["melt and quench of 2 cells with the learned potential PET-MAD, 64 runs (153 atoms): 1,870 to 5,090 s each on 4 vCPUs (AMD EPYC, Intel Xeon).", "r²SCAN relaxation, 128 runs (153 atoms): 103 to 1,250 s each on 16 vCPUs (AMD EPYC, Intel Xeon).", "HSE06 single point, 4 runs (153 atoms): 381 to 768 s each on 16 vCPUs (AMD EPYC, Intel Xeon)."]}